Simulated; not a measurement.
{"film": "amorphous InGaZnO₄ of low density (5.53 g/cm³)", "defect": "one H in an oxygen vacancy", "method": "Plane-wave PAW DFT in VASP 6.6.1, with the potentials In_d, Ga_d_GW, Zn, O and H, at 450 eV, in a periodic amorphous cell of about 72 metal atoms, made self-consistent at the one k-point (¼, ¼, ¼). Each run begins with a rough one in PBEsol, which in a charged cell gives a BRMIX warning, as it starts from neutral atoms. Every run is a single point at a structure that r²SCAN relaxed in our DFT code, in a cell that a learned potential had quenched. A defect's structure is a minimum from a search about one site. It needn't be the lowest there, nor its charge the stable one. The cell has one defect for about 100 O, and a uniform background cancels any charge. Its O are matched to the perfect film's by the least movement, which also names any vacant site, and a distance from the defect is from the nearest of that site and its H. r²SCAN and LAK are meta-GGAs, and HSE06 is a screened hybrid. A quadrupole coupling, as NMR sees it, is C_Q = eQV_zz/h, where V_zz is the largest principal value in size of the electric field gradient at the nucleus, with the atoms at rest and no spin. η is that tensor's asymmetry, from 0 to 1, and near 1 the sign of C_Q means little. Q is 2.85783 for ²H, −25.58 for ¹⁷O, 772 for ¹¹⁵In, 107 for ⁷¹Ga and 122 for ⁶⁷Zn, in mb (Pyykkö, Mol. Phys. 116, 1328, 2018), the last good to 8%. The cores are frozen, so their polarisation is left out. The atoms described are any H, any hydroxyl's O, the nearest metal to any H on metal and, where electrons are trapped, the nearby metal or pair of metals whose spheres gain most s electrons in r²SCAN. Beside an H, those must also match the metals that hold the electrons in our DFT code. If that leaves no O or no metal, the most changed one is added, which is that within 4 Å whose 1s level the defect moves most, up or down. In, Ga and Zn count as bonded to O within 2.65, 2.35 and 2.5 Å, and to H within 2.45, 2.2 and 2.25, and H to O within 1.3.", "film's_making": "The film is modelled by 8 cubic, periodic and stoichiometric cells of 168 atoms, with no surface and no hydrogen of their own. A learned potential cooled each from a melt, at 10 K/ps from 1,900 to 700 K, in a swollen box that it then released, which left it less dense, with wider voids. r²SCAN relaxed the cells to zero pressure, though a cube keeps a shear stress of about 1 GPa, and aged them: it put a vacancy (neutral, and +2) or a proton at each O, or a hydride beside each metal atom, relaxed, undid that and relaxed again, and kept any form that was over 0.04 eV lower with no O–O or metal–metal bond. A wider search can still find lower ones. A sputtered or ALD film isn't made so, and its structure may differ.", "known_errors": "Against PySCF's r²SCAN with all electrons in 11 small molecules, the gradients at In, Ga and Zn were on average 10 to 12% too small with the usual potentials, and 2 to 4% with semicore ones, which free the next s and p shells. With either they were about 4% too small at O, and 3% too large at H. In four cells of amorphous InGaZnO₄, semicore potentials raised In's by 10%, Ga's by 9% and Zn's by 4%. No value here is corrected for that. In five defects' cells with the usual potentials, a cutoff of 600 eV or four k-points moved an element's in r²SCAN by under 1% on average. No larger cell was tried, and no second code has repeated a film.", "lab_check": "Against seven measured couplings of Zn, Ga and O in crystalline oxides and hydroxides, r²SCAN's median miss was 20%, which misses our bar of 15%, LAK's 20% and HSE06's 18%. r²SCAN's were 20 to 26% too small at three Ga, 43% at the one Zn, and up to 17% too large at three O. With semicore potentials, which we tried afterwards, its median miss was 18%. We found none at In or H, or in a film.", "series": "Quadrupole couplings: single H atoms in oxygen vacancies in amorphous InGaZnO₄ of low density (5.53 g/cm³)", "cell": {"name": "cell 3, site 84", "atoms_with_no_defect": "In24 Ga24 Zn24 O96", "side_Å": 13.13, "film's_density_g/cm³": 5.53}, "charge": "+1", "hydrogen_is": "H on metal", "metals_about_the_vacant_site_in_the_perfect_film": "In3Ga", "atoms_within_4_Å_of_the_defect_or_described_below,_by_their_numbers_in_this_cell,_xyz_in_Å": "the vacant site: 0.39 0.20 -0.07; H 167: 0.00 0.00 0.00; Ga 38: -1.49 0.24 -0.35; O 139: 2.11 1.49 1.09; In 13: 1.12 -0.11 2.25; In 1: 1.97 -1.62 -0.75; In 15: 1.86 2.02 -1.10; O 152: -0.91 -0.35 2.50; O 125: 2.78 0.13 -1.44; O 160: 1.69 -1.82 1.31; O 144: 0.35 -2.03 -1.96; O 106: -1.82 0.01 -2.24; O 79: -2.04 1.99 -0.63; O 143: -3.06 -0.27 0.43; O 98: 0.63 1.95 -2.77; Ga 24: 0.95 2.79 1.86; O 72: 0.84 3.52 0.03; Ga 37: -0.80 -1.21 -3.20; O 77: -0.94 2.95 1.97; O 133: 0.81 1.65 3.44; Ga 36: -2.77 1.62 -2.33", "nuclei": [{"nucleus": "²H of atom 167", "is": "an H on metal", "neighbours_(and_how_many_O_each_metal_has)": "Ga at 1.55 Å (3 O); nearest O at 2.68 and 2.81 Å", "C_Q_MHz": {"r²SCAN": 0.083, "LAK": 0.086, "HSE06": 0.083}, "η": {"r²SCAN": 0.06, "LAK": 0.06, "HSE06": 0.05}}, {"nucleus": "¹⁷O of atom 139", "is": "the most changed O within 4 Å", "neighbours_(and_how_many_O_each_metal_has)": "Ga at 1.91 Å (5 O), In at 2.22 Å (5 O), In at 2.24 Å (5 O), In at 2.26 Å (5 O)", "from_the_defect_Å": 2.45, "in_the_perfect_film": "Ga at 1.89 Å (5 O), In at 2.12 Å (6 O), In at 2.26 Å (6 O), In at 2.26 Å (6 O)", "moved_from_there_Å": 0.28, "in_the_perfect_film_in_r²SCAN": {"C_Q_MHz": 2.14, "η": 0.76}, "C_Q_MHz": {"r²SCAN": 1.05, "LAK": 1.06, "HSE06": 1.03}, "η": {"r²SCAN": 0.89, "LAK": 0.86, "HSE06": 0.99}}, {"nucleus": "⁷¹Ga of atom 38", "is": "the nearest metal to an H on metal", "neighbours": "O at 1.83, 1.85 and 1.93 Å; H at 1.55 Å; nearest metal Ga at 2.73 Å", "from_the_defect_Å": 1.55, "in_the_perfect_film": "O at 1.81, 1.84, 1.86 and 1.93 Å; nearest metal Ga at 2.74 Å", "moved_from_there_Å": 0.12, "in_the_perfect_film_in_r²SCAN": {"C_Q_MHz": -24.1, "η": 0.47}, "C_Q_MHz": {"r²SCAN": -28.1, "LAK": -27.8, "HSE06": -28.9}, "η": {"r²SCAN": 0.55, "LAK": 0.56, "HSE06": 0.56}}], "other_atoms_within_4_Å": {"columns": "the atom (and its neighbours), its distance from the defect in Å, C_Q in MHz in the perfect film in r²SCAN, the same here in r²SCAN, LAK and HSE06, and η here in r²SCAN", "rows": ["In 13 (5 O, was 6 O) 2.45 225 421 416 440 0.30", "In 1 (4 O, was 5 O) 2.51 152 199 196 209 0.85", "In 15 (5 O, was 6 O) 2.56 131 144 142 151 0.43", "O 152 (In3) 2.68 3.17 3.27 3.08 3.38 0.13", "O 125 (In2Ga) 2.76 5.69 6.66 6.22 6.93 0.11", "O 160 (In3) 2.77 3.14 3.66 3.37 3.87 0.55", "O 144 (InGaZn) 2.84 4.85 5.15 4.61 5.37 0.72", "O 106 (Ga3) 2.89 5.99 6.03 5.65 6.21 0.30", "O 79 (InGa2) 2.92 4.32 4.47 4.13 4.69 0.29", "O 143 (Ga2Zn) 3.10 6.09 5.73 5.29 5.95 0.60", "O 98 (In2Zn) 3.23 5.22 4.86 4.52 5.08 0.59", "Ga 24 (5 O) 3.28 -10.4 11.8 11.7 12.1 0.63", "O 72 (In3Ga) 3.36 -2.58 -2.09 -1.93 -2.22 0.35", "Ga 37 (4 O) 3.52 -16.9 -18.1 -18.2 -19.1 0.52", "O 77 (In3Ga) 3.67 1.43 1.52 1.44 1.57 0.53", "O 133 (In3Ga) 3.82 -2.41 -2.08 -2.03 -2.10 0.86", "Ga 36 (4 O) 3.97 23.3 23.7 23.7 24.5 0.89"]}, "run_times": ["r²SCAN ground state, with core levels and field gradients, in VASP, 2 runs (168 atoms): 896 to 1,100 s each on 16 vCPUs (AMD EPYC, Intel Xeon).", "LAK ground state, with core levels and field gradients, in VASP (168 atoms): 1,083 s on 16 vCPUs (AMD EPYC).", "HSE06 ground state, with core levels and field gradients, in VASP (168 atoms): 3,339 s on 16 vCPUs (AMD EPYC)."]}